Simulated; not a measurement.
{"material": "amorphous In₇₁Zn₁₈Ga₁₁ oxide", "family": "amorphous oxide semiconductors", "design": {"base": "In", "second": "Ga", "second_percent": 11, "third": "Zn", "third_percent": 18, "fourth": null, "fourth_percent": 0}, "nominal_atomic_percent": {"Ga": 4.56, "In": 29.46, "O": 58.51, "Zn": 7.47}, "method": "One cell of this glass, which learned potentials quenched from the melt and DFT then relaxed. One cell's values scatter about the glass's. Springs kept the hot anions from pairing. So fast a quench leaves more disorder than a real glass has, and the composition may really crystallise or unmix. VASP then calculated the cells in r²SCAN+rVV10 at one k-point, without spin. A cell counts as relaxed if no force is over 0.15 eV/Å. A learned potential proposes how the ions follow a strain or a field, and directions in which it slides are pinned. That can leave one cell's modulus a fifth too high. The moduli are Voigt's averages, an upper bound. Neighbours are counted within 1.32 times the cation's usual distance to its three nearest anions, and their means are over the cations. The mean bond length averages each kind of bond's median. The formation energy is from the elements' crystals and molecules, whose runs had their own cutoff and k-meshes, with no correction. The electrons' responses are plain r²SCAN's. ε∞ is from our DFT code, by perturbation theory on a 3×3×3 mesh, with the cells as VASP had relaxed them. The ions' part of κ is VASP's, with Born charges from a finite field at one k-point. The spectrum is VASP's, of independent electrons on a 3×3×3 mesh, with the empty bands raised by HSE06's shift. Tauc's line is fitted where α is 30,000 to 200,000 per cm, and no gap is given where it ends well below the cells' lowest transitions. The index is at 633 nm, from our DFT code's ε∞, with that spectrum's dispersion.", "check_against_measurements": {"summary": "Against measurements on dense films and bulk glasses of oxides and oxynitrides, this method's mean error, and its root-mean-square error in a change, were: density 1% low and 5% (45 cases); Young's modulus 18% low and 21% (29 cases); index 1% high and 3% (34 cases); dielectric constant κ 3% low and 37% (76 cases); Tauc gap 13% low and 23% (31 cases, and 1 with no value). Over amorphous materials of all sorts, they were 1% high and 2% for 50 bond lengths, and 1% high and 13% for 53 coordination numbers. No formation energy or thermal conductivity was compared. Those cases had ε∞ from VASP's finite field at one k-point, so the index and κ with our DFT code's ε∞ haven't been compared with measurements.", "properties": {"density": {"bar": "met", "least_change_taken_as_resolved": "12%"}, "Young's modulus": {"bar": "missed, with an error in a change of 21% (23% among films), against a bar of 11% and 64% for predicting no change", "least_change_taken_as_resolved": "26%"}, "refractive index": {"bar": "missed, with an error in a change of 4.1% among films, against a bar of 3.5% and 19% for predicting no change", "least_change_taken_as_resolved": "7%"}, "dielectric constant κ": {"bar": "missed, with an error in a change of 37% (45% among films), against a bar of 15% and 90% for predicting no change", "least_change_taken_as_resolved": "57%"}, "mean bond length": {"bar": "missed, with an error in a change of 2.7% among films, against a bar of 2% and 22% for predicting no change", "least_change_taken_as_resolved": "4%"}, "mean coordination number": {"bar": "missed, with an error in a change of 13% (15% among films), against a bar of 10% and 69% for predicting no change", "least_change_taken_as_resolved": "17%"}}}, "atoms_in_the_cell": {"Ga": 5, "In": 29, "O": 58, "Zn": 7}, "density_g_per_cm3": 6.55, "youngs_modulus_gpa": 92.369, "mean_coordination": 5.244, "mean_bond_length_angstrom": 2.105, "formation_energy_ev_per_atom": -1.773, "static_dielectric_constant": 15.701, "refractive_index": 2.196, "bulk_modulus_gpa": 113.044, "shear_modulus_gpa": 33.864, "electronic_dielectric_constant": 4.446, "hse06_gap_between_levels_at_gamma_ev": 2.026, "failures": [], "structure_from_the_learned_potential": {"cubic_cell_side_angstrom": 10.897, "positions_angstrom": {"Ga": [[4.48, 1.175, 1.063], [8.378, 3.842, 6.116], [8.941, 6.832, 9.571], [3.393, 7.659, 8.077], [7.678, 1.445, 1.755]], "In": [[3.06, 9.587, 0.338], [1.489, 8.83, 3.558], [6.29, 9.411, 2.319], [9.028, 3.808, 2.763], [0.34, 4.127, 6.468], [0.079, 4.17, 0.123], [10.658, 1.192, 4.257], [1.909, 10.315, 6.571], [9.731, 0.984, 7.336], [9.12, 7.286, 1.722], [0.519, 7.307, 6.749], [7.887, 0.44, 9.831], [0.924, 5.714, 3.5], [3.993, 6.87, 2.359], [5.422, 8.82, 5.392], [7.159, 0.739, 5.161], [6.944, 5.045, 0.579], [2.974, 2.506, 6.382], [3.616, 3.714, 3.489], [5.808, 7.869, 10.175], [7.031, 6.179, 4.372], [5.042, 10.766, 8.593], [0.045, 0.741, 1.17], [3.685, 0.404, 4.063], [9.322, 8.911, 4.506], [10.875, 9.35, 9.213], [5.937, 5.811, 7.856], [2.819, 4.797, 8.734], [2.057, 1.495, 9.352]], "O": [[3.362, 0.039, 2.088], [2.166, 4.072, 5.057], [10.11, 2.458, 5.848], [9.079, 1.97, 9.012], [6.247, 10.227, 6.772], [6.639, 4.452, 9.408], [0.346, 10.513, 2.97], [2.558, 7.025, 4.054], [4.433, 2.203, 4.819], [0.682, 0.311, 8.06], [6.175, 1.465, 9.232], [10.652, 2.411, 2.573], [3.728, 0.542, 10.393], [4.031, 8.958, 9.289], [6.637, 9.683, 9.543], [2.313, 6.175, 7.225], [1.77, 8.654, 7.93], [8.905, 0.462, 0.754], [9.154, 10.858, 5.426], [1.104, 10.338, 10.689], [7.656, 8.027, 5.475], [7.78, 5.757, 2.428], [3.531, 3.24, 9.921], [4.875, 8.56, 1.054], [7.839, 3.195, 1.121], [7.622, 7.095, 0.129], [10.603, 7.615, 3.234], [5.575, 7.681, 3.585], [1.592, 5.459, 10.347], [7.31, 7.24, 8.512], [8.256, 8.985, 2.656], [8.692, 4.663, 4.54], [2.223, 8.029, 1.531], [9.253, 5.09, 10.253], [10.245, 7.794, 10.85], [4.371, 2.822, 1.775], [7.141, 2.458, 6.278], [6.883, 5.118, 6.224], [4.349, 6.367, 9.149], [9.051, 10.142, 8.401], [6.188, 0.456, 1.299], [1.596, 3.209, 7.871], [9.412, 4.484, 7.483], [2.58, 5.039, 2.226], [4.901, 5.071, 4.441], [3.245, 9.534, 5.058], [4.649, 7.345, 6.66], [0.405, 9.022, 5.496], [0.809, 2.284, 10.827], [10.523, 5.223, 1.893], [10.079, 7.583, 8.273], [8.079, 1.722, 3.501], [0.077, 5.852, 5.4], [4.438, 3.905, 7.352], [5.749, 10.526, 4.054], [1.804, 1.061, 5.15], [3.353, 0.77, 7.612], [4.98, 5.658, 0.947]], "Zn": [[3.464, 6.013, 5.525], [5.289, 3.068, 9.03], [3.601, 4.306, 0.633], [5.623, 3.628, 5.738], [7.63, 8.967, 7.635], [1.062, 7.022, 0.384], [8.463, 3.745, 9.035]]}}, "structure_relaxed_by_dft": {"cubic_cell_side_angstrom": 10.869, "positions_angstrom": {"Ga": [[4.475, 1.181, 1.042], [8.372, 3.846, 6.117], [8.904, 6.815, 9.536], [3.365, 7.633, 8.057], [7.656, 1.446, 1.753]], "In": [[3.045, 9.56, 0.332], [1.491, 8.805, 3.542], [6.286, 9.377, 2.304], [9.001, 3.8, 2.757], [0.352, 4.12, 6.456], [0.067, 4.147, 0.121], [10.641, 1.192, 4.258], [1.9, 10.29, 6.553], [9.687, 0.995, 7.326], [9.11, 7.26, 1.715], [0.5, 7.288, 6.723], [7.865, 0.421, 9.829], [0.927, 5.685, 3.49], [3.99, 6.852, 2.357], [5.403, 8.798, 5.379], [7.127, 0.744, 5.156], [6.931, 5.035, 0.575], [2.978, 2.496, 6.361], [3.628, 3.697, 3.469], [5.78, 7.839, 10.159], [7.014, 6.165, 4.362], [5.036, 10.728, 8.566], [0.063, 0.736, 1.174], [3.683, 0.403, 4.04], [9.304, 8.897, 4.494], [10.83, 9.327, 9.189], [5.899, 5.788, 7.833], [2.8, 4.775, 8.712], [2.043, 1.475, 9.325]], "O": [[3.323, 0.063, 2.068], [2.167, 4.056, 5.021], [10.09, 2.464, 5.838], [9.074, 1.956, 9.027], [6.223, 10.209, 6.75], [6.61, 4.445, 9.381], [0.348, 10.485, 2.967], [2.555, 7.003, 4.049], [4.451, 2.194, 4.812], [0.669, 0.312, 8.032], [6.174, 1.455, 9.201], [10.63, 2.41, 2.574], [3.723, 0.536, 10.347], [4.005, 8.933, 9.265], [6.608, 9.649, 9.548], [2.284, 6.142, 7.197], [1.742, 8.626, 7.915], [8.898, 0.445, 0.778], [9.126, 10.843, 5.4], [1.105, 10.319, 10.651], [7.637, 8.016, 5.479], [7.756, 5.738, 2.425], [3.511, 3.218, 9.904], [4.845, 8.545, 1.063], [7.83, 3.185, 1.09], [7.599, 7.094, 0.145], [10.582, 7.592, 3.231], [5.568, 7.665, 3.578], [1.558, 5.44, 10.291], [7.266, 7.214, 8.492], [8.243, 8.955, 2.659], [8.687, 4.661, 4.534], [2.214, 8.005, 1.533], [9.212, 5.078, 10.242], [10.223, 7.795, 10.807], [4.414, 2.83, 1.768], [7.15, 2.442, 6.306], [6.871, 5.113, 6.21], [4.306, 6.338, 9.136], [9.01, 10.118, 8.367], [6.177, 0.438, 1.279], [1.596, 3.183, 7.853], [9.411, 4.486, 7.495], [2.582, 5.019, 2.206], [4.904, 5.065, 4.408], [3.244, 9.504, 5.047], [4.632, 7.317, 6.644], [0.408, 9.01, 5.479], [0.812, 2.274, 10.805], [10.499, 5.222, 1.88], [10.015, 7.577, 8.222], [8.009, 1.768, 3.506], [0.069, 5.831, 5.377], [4.423, 3.909, 7.327], [5.734, 10.501, 4.029], [1.816, 1.067, 5.125], [3.348, 0.764, 7.58], [4.975, 5.67, 0.927]], "Zn": [[3.451, 5.981, 5.512], [5.275, 3.047, 9.019], [3.6, 4.307, 0.62], [5.634, 3.61, 5.718], [7.627, 8.917, 7.578], [1.053, 6.992, 0.39], [8.424, 3.716, 9.027]]}}, "run_times": ["r²SCAN response to a field in our DFT code, 4 runs (99 to 101 atoms): 27 to 36 s each on one H100."]}